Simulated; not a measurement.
{"formula": "Sr2AgZn6Al", "space_group": "C2/m", "property": "electric field gradients and quadrupole couplings", "method": {"name": "r²SCAN", "program": "dft", "known_error": "In our tests on 74 crystals, 83 quadrupole couplings of various elements lay typically 10% from the measured ones, and within 25% four times in five, though small ones can be far off."}, "notes": ["The gradients are for atoms at rest. Vzz is the tensor's principal value of largest size. A coupling is the size of eQVzz/h, for the isotope's tabulated quadrupole moment Q (Stone, IAEA, INDC(NDS)-0833, 2021). A site's number counts its element's sites in the structure's order."], "caution": "Some of these results are doubtful; see the notes after them.", "structure": {"cell": {"a": 12.951, "b": 5.122, "c": 9.006, "beta": 133.59}, "sites": [["Sr", "4i", 0.2523, 0, 0.8056], ["Ag", "2a", 0, 0, 0], ["Zn", "4i", 0.2506, 0, 0.4227], ["Zn", "8j", 0.0242, 0.2483, 0.278], ["Al", "2d", 0, 0.5, 0.5]], "relaxed_in": "r²SCAN", "starting_structure": "a calculated one from the Alexandria database"}, "values": {"sites": {"Sr": {"Vzz_1e21_V_per_m2": -2.19, "asymmetry": 0.19, "isotope": "87Sr", "quadrupole_coupling_size_MHz": 16.2, "highest_NQR_line_MHz": 2.68}, "Ag": {"Vzz_1e21_V_per_m2": -8.89, "asymmetry": 0.5}, "Zn1": {"Vzz_1e21_V_per_m2": -3.52, "asymmetry": 0.4, "isotope": "67Zn", "quadrupole_coupling_size_MHz": 10.4, "highest_NQR_line_MHz": 3.03}, "Zn2": {"Vzz_1e21_V_per_m2": -2.33, "asymmetry": 0.55, "isotope": "67Zn", "quadrupole_coupling_size_MHz": 6.88, "highest_NQR_line_MHz": 1.96}, "Al": {"Vzz_1e21_V_per_m2": 1.28, "asymmetry": 0.13, "Vzz_axis": "at 70° to its shortest bond (to Zn)", "isotope": "27Al", "quadrupole_coupling_size_MHz": 4.54, "highest_NQR_line_MHz": 1.36}}}, "ground_state": {"method": "r²SCAN", "program": "dft", "energy_above_hull_meV_per_atom": 91, "magnetic_order": "none"}, "notes_on_the_results": {"notes": ["By Löwdin's projections, Al's p orbital along the axis of Vzz holds 1.00 electrons, and the two across it 1.08 each on average. These counts move charge from anions to cations, so they compare only between sites with like neighbours, and to about 0.03 electron. In our tests an imbalance of under 0.2 electron followed the gradient poorly.", "At Sr, Ag, Zn1 and Zn2, a coarser mesh of k-points may change the gradient by up to a quarter, or by 0.04 × 10²¹ V/m² where it is small."]}, "run_times": {"this_property": ["r²SCAN single point with electric field gradients, 2 runs (10 atoms): 16 s (900 k-points) and 34 s (2,048 k-points) on 16 vCPUs (AMD EPYC).", "r²SCAN single point (10 atoms, 480 k-points): 22 s on 16 vCPUs (AMD EPYC).", "Together these used 19 vCPU-minutes."]}}